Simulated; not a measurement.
{"formula": "NaRhO2", "space_group": "R-3m", "property": "point defect", "of": {"defect": "interstitial Na"}, "method": {"name": "r²SCAN supercell at one k-point, searched from several starting structures in PBEsol, corrected for its size, and set against HSE06's band edges", "program": "VASP 6.6.1, with our DFT code for the band edges and the permittivity, and pydefect 0.10.1 for the correction"}, "notes": ["Charges from +1 to −1 were calculated, in a supercell of 80 atoms whose images lie 10.3 Å apart. There, at one mean-value k-point, away from Γ, VASP relaxed six defect structures with PBEsol, and then, with r²SCAN, the best at each charge that the defect held. A relaxation stops, often at its first step in the second functional, once it is predicted to gain under 4 meV more in the first or 8 meV in the second, and that gain is counted. One that runs out of steps may have up to 50 meV left. The size correction (after Kumagai and Oba) uses a static permittivity of 6.0 to 11.0 by axis.", "O₂ is taken as no richer than at 1000 K and 1 bar, and all else is at 0 K.", "Only its likeliest places were calculated, so a lower one may have been missed. Only the nearest neighbours are listed, so longer bonds may be left out. In such a compound of Rh, HSE06's gap may be too wide as well as too narrow, and the levels' depths err with it. The edges' error also passes into the formation energies of charged states, and of those with a shallow or localised carrier.", "The remaining notes are on the crystal's structure and ground state.", "In our tests on compounds of Rh, Ir, Pd, Pt or Au with oxygen or a halogen, the gap in r²SCAN was typically 30 to 50% narrower than HSE06's, which may itself be too wide."], "caution": "Some of these results are doubtful; see the notes after them.", "structure": {"cell": {"a": 3.116, "c": 15.318}, "sites": [["Na", "3a", 0, 0, 0], ["Rh", "3b", 0, 0, 0.5], ["O", "6c", 0, 0, 0.2337]], "relaxed_in": "r²SCAN", "starting_structure": "a measured one from the Crystallography Open Database"}, "values": {"host_band_gap_eV": 3.22, "stable_charges": [1, 0], "further_charges_may_be_stable": true, "transition_levels": [{"charges": "+1/0", "above_valence_band_eV": 2.28, "below_conduction_band_eV": 0.94, "kind": "electron localised at the defect"}], "formation_energy_with_fermi_level_at_valence_band_top_eV": {"+1": 1.92, "0": 4.19}, "formation_energy_with_fermi_level_in_mid_gap_eV": 3.52, "growth_for_these_energies": {"favours_the_defect": "most", "chemical_potentials_from_elements_at_0_K_eV": {"Na": -0.91}, "in_equilibrium_with": ["elemental Rh", "solid Na₂O from the Materials Project"]}, "opposite_growth": {"chemical_potentials_from_elements_at_0_K_eV": {"Na": -2.35}, "in_equilibrium_with": ["solid NaRh₂O₄ from the Materials Project"], "adds_to_formation_energy_eV": 1.44}, "unpaired_electrons": {"+1": 0, "0": 1}, "capture_of_a_carrier": {"charge_before": 0, "captures": "hole", "zero_phonon_line_eV": 2.28, "relaxation_energy_eV": 0.64, "mean_phonon_energy_meV": 55, "huang_rhys_factor": null, "classical_barrier_to_nonradiative_capture_eV": 1.06, "emission_peak_if_radiative_eV": 1.64, "emission_width_at_300_K_eV": 0.5}}, "ground_state": {"method": "r²SCAN", "program": "our DFT code", "energy_above_hull_meV_per_atom": 0, "magnetic_order": "none"}, "notes_on_the_results": {"notes": ["Aligned by the mean electrostatic potential, HSE06's valence-band top lies 1.01 eV below r²SCAN's, and its conduction-band bottom 0.52 eV above r²SCAN's, whose gap is 1.69 eV with the supercell's settings. Unless it is said below, a deep level stays put while those edges move, so its depth changes by that edge's shift.", "At the level (+1/0) the electron is localised on a single Rh (one with 6 O neighbours). Its energy is taken from the orbital that it fills, in the distorted cell with that orbital empty, since r²SCAN would spread it out, and moves with the conduction-band bottom from r²SCAN to HSE06. It isn't known whether the defect can turn negative, since no starting structure put a second electron into the first one's distortion.", "At a charge of +1, it has 3 O at 2.01 to 2.11 Å and 1 Na at 2.10 Å, and one Na atom has moved 1.0 Å away from it. At a charge of 0 the defect has the localised electron. 62% of its orbital is on one Rh, with 21% in all on two O nearby. The Rh's 6 bonds to O, of 2.05 to 2.11 Å, change by between −0.02 and +0.31 Å. Farther out, two Na at 2.57 to 3.98 Å move most, by 0.61 to 0.67 Å.", "From its element at 0 K, whatever else that would form, it costs 0.91 eV less.", "At a charge of 0 the defect can capture a hole from the valence-band top, which frees 2.28 eV. The atoms then move, by 5.3 amu^½ Å in mass-weighted distance, and give 0.64 eV to phonons, so the emission peaks at 1.64 eV. Of that relaxation, 0.12 eV is the correction for the cell's size, mostly for the ions' polarisation beyond it. The motion and its forces are only those within the cell. By the forces that set off that motion, the phonons' mean energy is 55 meV, and so the Huang–Rhys factor is 12. That makes the band 0.44 eV wide at half its height in the cold, and 0.50 eV at 300 K. The two states' parabolas cross 1.1 eV up, which is the classical barrier to capture without light. Any error in HSE06's gap passes into these energies. Stiff modes rule the phonons' mean energy, and far softer ones the atoms' motion, so that Huang–Rhys factor can't be trusted. In our tests in GaN, this method's emission peaks were 0.15 to 0.9 eV too low.", "By this method an electron also traps itself in the perfect crystal, by 0.19 eV, so no more than the rest of its depth binds it to the defect."], "on_the_method": {"known_error": "This sort of defect wasn't checked systematically, but donors' levels deeper than 0.1 eV were 0.4 eV from measured ones on average, and anion vacancies' 0.6 eV; formation energies were 0.5 eV off for Schottky and Frenkel pairs, nearly all in halides, and a like calculation of neutral oxygen vacancies was 0.8 eV off."}}, "run_times": {"this_property": ["Our DFT code, r²SCAN single point (4 atoms, 256 k-points): 4 s on 4 vCPUs (Intel Xeon).", "Our DFT code, HSE06 single point with band energies (4 atoms, 256 k-points, bands at 3 k-points): 19 s on 16 vCPUs (Intel Xeon).", "Our DFT code, r²SCAN single point with band energies (4 atoms, 500 k-points, bands at 4 k-points): 5 s on 4 vCPUs (Intel Xeon).", "Our DFT code, r²SCAN DFPT Γ-point phonons, permittivity and Born charges with their ground state (4 atoms, 432 k-points, further k-points of its own for the field's response): 22 s on 4 vCPUs (AMD EPYC).", "pydefect, finite-size charge corrections, 14 runs: 2 to 4 s each on 4 vCPUs (AMD EPYC), summing to 40 s.", "Its runs, timed or not, include those on the perfect crystal, and any on an element, but not those behind its hull of competing phases."]}}